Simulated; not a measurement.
{"step": "TiCp(NH)Cl3* + H* → TiCp(NH)Cl2* + HCl*", "abbreviations": {"Cp": "cyclopentadienyl, C5H5"}, "face": "TiN(100)", "about": "Part of a network of reactions for the thermal atomic layer deposition of TiN on itself. The slab was cut from the crystal at rev-vdW-DF2's lattice (a = 4.230 Å), and is 6.4 Å thick, with its lowest 50% of atoms held and N and Ti outermost. In rev-vdW-DF2 it had the lowest surface energy of 6 endings with the film's own formula, of 6 low-index faces that aren't polar, each in its smallest cell. In rev-vdW-DF2's tests of this slab with Cl, CO and an adatom, a finer k-mesh than the energies' moved an energy of adsorption by up to 0.03 eV (1.4%), a wider cell (where the site was the same) by 0.010 eV (0.5%), and more held layers by 0.12 eV (6.2%), where the percentages are of those energies' mean size. Its low work function can bring the program's warning of density in the vacuum, but 7.5 Å more vacuum moved the energies of NH₃, NH₂ and Br by under 0.001 eV (0.1% of their binding). Vibrations are taken on a rigid slab, so by the reduced mass the stretch of a bond to one of its N, other than H's, can be a quarter or more too low.", "method": "Plane-wave PAW DFT in our DFT code. rev-vdW-DF2 made the structures and vibrations, from starts that learned potentials proposed, and r²SCAN+rVV10, optB88-vdW and RPBE are single points on those structures. optB88-vdW is close kin to rev-vdW-DF2, so their agreement shows little, and RPBE has no dispersion, so it binds large fragments too weakly. A star marks what is adsorbed. Each fragment is alone in its cell on a clean face, where a film that grows is crowded and rough. Energies are electronic, with no zero-point energy unless they say so. The slab is Ti60N60, with its lowest 60 atoms held, in a cell of 1.34 nm² by 25 Å, with a dipole correction. Its k-mesh is 2×2 shifted for structures and 2×2 shifted for energies, which are extrapolated from a Gaussian smearing of 0.2 eV. Each energy had a search for lower electronic states. rev-vdW-DF2's also tested for a magnet, and the other methods have spin only where it found one. Wavenumbers are with the slab held still, so by the reduced mass the stretch of a bond to one of its atoms is too low, by up to about half where that atom is much the lighter. Reactants and products are each at their lowest found, and apart, from runs that aren't among those timed here. Atoms count as bonded within 1.22 times the sum of their covalent radii plus 0.1 Å, and hollows of different stacking aren't told apart.", "search": "The learned potential PET-MAD began 36 scans and 80 guesses with the bonds half made, and refined the lowest, which it also tried at 24 other places. Another learned potential climbed from 32 copies of the lowest tops. DFT tried 3 of the lowest paths, and a lower one may exist. Moves between sites and conformers are taken to be faster than the step. One calculator jumped between all these structures, which is the likely cause of any warning on its trajectory's energy.", "known_errors": ["Against 15 barriers of small molecules on Ru, Rh, Ir and NiAl, derived from measurements (three are those of functionals that match molecular beams, one of them RPBE), the mean absolute error was 0.41 eV (46% of the mean size) in rev-vdW-DF2, 0.50 (55%) in r²SCAN+rVV10, 0.35 (39%) in optB88-vdW and 0.16 (18%) in RPBE. On average rev-vdW-DF2 put the 7 from the gas 0.56 eV (77%) too low, the 5 splittings on the surface 0.29 eV (31%) too low and the 3 recombinations 0.28 eV (22%) too high. In rev-vdW-DF2, 29 differences between them of over 0.2 eV (0.87 on average) were 58% off, and 86% had the right sign. So rev-vdW-DF2 missed our pass mark (0.2 eV and 25%, with differences under 50% off and 85% right in sign). RPBE met it. Trends between faces are barely tested. No measured case had a halogen, a precursor or a large ligand, or was on Mo or a silicide.", "In all 26 whole reactions that were checked against tabulated enthalpies (of metal halides, carbonyls and RuO₄), all four methods put the way from the gaseous precursor to the film too far uphill, by a mean 1.6 to 1.9 eV a molecule (47% to 57% of the mean size). Their spread doesn't show this error, and how it's shared among the steps is unknown.", "A random 162 steps were searched again on PET-MAD alone, about three times as hard and from another seed. In rev-vdW-DF2 its top was over 0.1 eV lower (about 14% of a typical barrier) in 24, and that much higher in 11. Only 10 of the lower ones were converged saddles that lead to the products, and those were at most 0.5 eV lower.", "As a test of the program alone, VASP made r²SCAN+rVV10 single points on the same structures for 1099 steps of smaller fragments without spin. Its barriers differed from our DFT code's by a mean 0.004 eV (0.6% of their mean size), and by at most 0.03."], "outcome": "The top is a saddle that was converged on DFT's forces, with a negative curvature along its mode. DFT relaxations from its two sides gave the structures before and after it. Those could stop at 0.05 eV/Å, so either may be a shelf and no true minimum.", "top_above_the_reactants_eV": {"rev-vdW-DF2": 1.69, "r²SCAN+rVV10": 2.03, "optB88-vdW": 1.84, "RPBE": 1.66, "range": "0.37 eV, 20% of their mean size (0.34 eV without RPBE)"}, "rates": {"about": "By transition-state theory, at kT/h over the highest in free energy of the top and the two sides, with no tunnelling, diffusion or count of equivalent paths. Where two fragments meet, a constant is per site, and is to be multiplied by both coverages. The adsorbate's atoms vibrate harmonically on a rigid slab, with imaginary modes and those under 50 cm⁻¹ raised to that, which understates the entropy of what is loosely bound.", "°C": [200, 300, 400], "forward": {"rev-vdW-DF2_zero_point_change_to_the_top_eV": 0.0, "rev-vdW-DF2_prefactor_over_the_top_at_300_°C_per_s": "1.1e+13", "log10_rate_constant_per_s": {"rev-vdW-DF2": [-5.0, -1.8, 0.4], "r²SCAN+rVV10": [-8.6, -4.8, -2.2], "optB88-vdW": [-6.6, -3.2, -0.7], "RPBE": [-4.7, -1.6, 0.6], "range": [3.9, 3.2, 2.8], "range_without_RPBE": [3.6, 3.0, 2.6]}}}, "in_rev-vdW-DF2": {"apart": {"TiCp(NH)Cl3*": "Ti to 1 Ti; Cl to 1 Ti (×3); N to 1 Ti", "H*": "H to 1 Ti", "TiCp(NH)Cl2*": "Ti to 1 Ti; Cl to 1 Ti (×2); N to 1 Ti"}, "along_the_path": {"before": {"eV_against_the_top_on_the_structures_mesh": -1.04, "parting_Ti1–Cl12_Å": 2.7, "forming_Cl12–H17_Å": 2.18, "bonded": "Cl to 1 Ti (×3); N to 1 Ti; H to 1 N and 1 Ti"}, "top": {"eV_against_the_top_on_the_structures_mesh": 0.0, "parting_Ti1–Cl12_Å": 3.33, "forming_Cl12–H17_Å": 1.42, "bonded": "Ti to 1 Ti; Cl to 1 Ti (×3); N to 1 Ti; H to 1 Ti"}, "after": {"eV_against_the_top_on_the_structures_mesh": -0.52, "parting_Ti1–Cl12_Å": 4.0, "forming_Cl12–H17_Å": 1.34, "bonded": "Ti to 1 Ti; Cl to 1 Ti (×3); N to 1 Ti"}}, "at_the_top": {"bonds_to_the_slab_Å": {"Ti1–Ti(s)": [3.26], "Cl12–Ti(s)": [2.66], "Cl13–Ti(s)": [2.59], "Cl14–Ti(s)": [2.59], "N15–Ti(s)": [2.15], "H17–Ti(s)": [2.09]}, "own_bonds_Å": {"Ti1–C2": 2.35, "Ti1–C4": 2.39, "C2–C4": 1.42, "Ti1–C6": 2.4, "C4–C6": 1.41, "Ti1–C8": 2.39, "C6–C8": 1.42, "Ti1–C10": 2.37, "C2–C10": 1.42, "C8–C10": 1.42, "Ti1–Cl13": 2.44, "Ti1–Cl14": 2.44, "Ti1–N15": 1.78, "Cl12–H17": 1.42}, "bader_charge_e": -0.9, "bader_charges_e": {"Ti1": 1.8, "C2": -0.14, "C4": -0.12, "C6": -0.13, "C8": -0.12, "C10": -0.11, "Cl12": -0.42, "Cl13": -0.67, "Cl14": -0.67, "N15": -1.21}, "work_function_eV": {"clean": 3.18, "with_it": 3.4}, "d_band_centre_of_the_bonded_atoms_when_clean_eV": 0.79, "largest_move_of_a_slab_atom_Å": 0.19, "wavenumbers_cm-1": "130i 32 47 53 72 98 107 115 125 151 171 202 208 222 239 250 287 325 359 426 480 556 595 603 725 777 796 806 820 832 832 836 896 901 1007 1016 1056 1058 1131 1253 1364 1369 1429 1438 1463 3138 3138 3151 3159 3166 3401", "structure_Å": "Ti1 0.00 0.00 3.13; C2 -0.38 1.39 4.99; H3 -0.42 2.46 4.81; C4 0.79 0.64 5.30; H5 1.79 1.03 5.38; C6 0.42 -0.73 5.39; H7 1.09 -1.56 5.55; C8 -0.98 -0.82 5.15; H9 -1.56 -1.73 5.12; C10 -1.47 0.49 4.92; H11 -2.50 0.74 4.69; Cl12 2.82 -1.67 2.53; Cl13 1.87 1.46 2.53; Cl14 -0.39 -2.33 2.54; N15 -1.25 0.77 2.13; H16 -2.11 1.32 2.27; H17 1.87 -1.10 1.64; Ti(s) -0.88 0.54 0.04; Ti(s) 2.83 -1.68 -0.13; Ti(s) 2.05 1.28 -0.04; Ti(s) -0.15 -2.39 -0.04"}}, "notes": ["HCl* has no energy, as it relaxed to Cl* + H*.", "Whatever has over nine atoms other than H is in a wider cell than the rest. Each energy is taken against its own cell's clean slab."], "run_times": ["a search for a fragment's poses with the learned potential PET-MAD (136 atoms): 1,203 s on 16 vCPUs (Intel Xeon).", "a search for a step's saddles with the learned potential PET-MAD (137 atoms): 3,784 s on 16 vCPUs (AMD EPYC).", "rev-vdW-DF2 search for a saddle and its ends in our DFT code, with the learned potential PET-MAD choosing the steps, 2 runs (137 atoms): 1,060 to 3,561 s each on 16 vCPUs (Intel Xeon).", "rev-vdW-DF2 relaxation of a slab in our DFT code (120 atoms): 53 s on 16 vCPUs (AMD EPYC).", "rev-vdW-DF2 single point on a slab in our DFT code, with a search for lower electronic states, 3 runs (120 to 137 atoms): 85 to 949 s each on 16 vCPUs (AMD EPYC, Intel Xeon).", "r²SCAN+rVV10 single point on a slab in our DFT code, with a search for lower electronic states, 2 runs (120 to 137 atoms): 235 to 297 s each on 16 vCPUs (Intel Xeon).", "optB88-vdW single point on a slab in our DFT code, with a search for lower electronic states, 2 runs (120 to 137 atoms): 63 to 77 s each on 16 vCPUs (AMD EPYC, Intel Xeon).", "RPBE single point on a slab in our DFT code, with a search for lower electronic states, 2 runs (120 to 137 atoms): 32 to 45 s each on 16 vCPUs (AMD EPYC, Intel Xeon).", "searches for saddles and their ends with a learned potential, and not DFT (137 atoms): 28 s on one shared H100.", "rev-vdW-DF2 force constants of an adsorbate by finite differences in our DFT code, 3 runs (137 atoms): 922 to 941 s each on 16 vCPUs (AMD EPYC)."]}